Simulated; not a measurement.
{"formula": "CaTi4O8", "space_group": "P-1", "property": "altermagnetism and spin splitting", "method": {"name": "r²SCAN+U (U = 1.4 eV on Ti)", "program": "dft", "known_error": "Its classing of a given order agreed with a second analysis for all 137 antiferromagnets in our tests, so it is as sure as the calculated order and structure."}, "notes": ["The remaining notes are on the crystal's structure and ground state.", "r²SCAN+U can choose the wrong magnetic order, or give one to a crystal that really has none.", "A U can give moments to a compound with one d electron that really has none, as it does the metal SrVO₃, and VO₂, whose ions really pair.", "With a U, an order of the d orbitals can distort a crystal far more than it really does."], "structure": {"cell": {"a": 5.997, "b": 6.018, "c": 6.263, "alpha": 61.53, "beta": 77.96, "gamma": 60.61}, "sites": [["Ca", "1a", 0, 0, 0], ["Ti", "2i", 0.0105, 0.7138, 0.5636], ["Ti", "2i", 0.4983, 0.2478, 0.5059], ["O", "2i", 0.1543, 0.3153, 0.695], ["O", "2i", 0.1563, 0.8399, 0.6918], ["O", "2i", 0.303, 0.6902, 0.3324], ["O", "2i", 0.32, 0.1929, 0.3149]], "relaxed_in": "r²SCAN+U (U = 1.4 eV on Ti)", "starting_structure": "a calculated one from the Alexandria database"}, "values": {"is_altermagnet": false, "largest_spin_moment_within_a_sphere_μB": 0.65, "best_other_order_less_best_altermagnet_meV_per_magnetic_atom": -8.4}, "ground_state": {"method": "r²SCAN+U", "program": "dft", "energy_above_hull_meV_per_atom": 76, "magnetic_order": "antiferromagnetic"}, "notes_on_the_results": {"notes": ["In the calculated order, spins are opposed in all of the Ti2–Ti2 pairs at 3.01 Å. An element's sites are numbered as they come in the structure. The real crystal's pattern can be another.", "It isn't an altermagnet, since an inversion takes one spin's atoms to the other's, which makes the two spins' bands the same at every k-point. Of the orders that were searched, the best altermagnet lies 8.4 meV per magnetic atom higher. That compares the best order of each sort on the structure and k-points of the search's rougher runs, and so leaves out what each gains by relaxing.", "The remaining notes are on the crystal's structure and ground state.", "The crystal's relaxation began in space group C2/m with 13 atoms in the primitive cell, and didn't keep that symmetry.", "Against the structure on which the magnetic orders were first compared, the lowest one's relaxation shifts atoms by up to 0.07 Å."]}}